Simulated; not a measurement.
{"formula": "Al2SiTe", "space_group": "I-42d", "property": "Seebeck coefficient against doping and temperature", "of": {"carriers": "electrons"}, "method": {"name": "Boltzmann equation at a constant relaxation time, on r²SCAN's bands with spin–orbit coupling and without rVV10", "program": "The DFT code and BoltzTraP2 26.3.1", "known_error": "In our only tests with gaps over 1 eV in r²SCAN, on three oxides and TiCoSb, whose gaps reach 2.2 eV, it fell short of all 14 measured coefficients, typically by a third."}, "notes": ["BoltzTraP2 interpolated the bands from 216 k-points that symmetry leaves distinct, and misses further points near the edges by about 1 meV.", "Each mass is that of one parabolic band with as many electrons and the same conductivity or Seebeck coefficient.", "The values without an axis are for grains of all orientations side by side.", "While one sign of carrier conducts, the coefficient depends on how the relaxation time changes with energy, and not on its length. The second set of values has scattering in proportion to the density of states, which in doped crystals missed measurements by more, nearly always falling short, and sometimes had the wrong sign.", "Doping only moves the Fermi level in the static crystal's bands, which is crude at 10²¹ per cm³. Phonon drag and polarons are left out, and whether the crystal can be so doped or so heated isn't calculated.", "The remaining notes are on the crystal's structure and ground state.", "The gap in r²SCAN+rVV10 is typically 20 to 30% too narrow, by our tests.", "With spin–orbit coupling a gap in r²SCAN+rVV10 is usually too narrow, so it needn't be nearer the real one than the gap without."], "caution": "Some of these results are doubtful; see the notes after them.", "values": {"net_doping_per_cm3": [1e+18, 1e+19, 1e+20, 1e+21], "seebeck_coefficient_microvolt_per_K": {"300 K": [-486, -292, -122, -34], "600 K": [-583, -386, -199, -68], "900 K": [-634, -444, -252, -101]}, "seebeck_coefficient_with_scattering_by_density_of_states_microvolt_per_K": {"300 K": [-427, -235, -77, -19], "600 K": [-523, -326, -145, -38], "900 K": [-574, -383, -195, -57]}, "seebeck_coefficient_by_axis_microvolt_per_K": {"a": {"300 K": [-486, -291, -123, -34], "600 K": [-585, -388, -201, -68], "900 K": [-637, -446, -254, -101]}, "c": {"300 K": [-488, -292, -116, -35], "600 K": [-577, -379, -191, -69], "900 K": [-625, -438, -247, -103]}}, "conductivity_over_relaxation_time_1e18_per_ohm_m_s": {"300 K": [0.068, 0.68, 6.4, 49], "600 K": [0.062, 0.62, 5.9, 49], "900 K": [0.058, 0.57, 5.6, 49]}, "conductivity_over_relaxation_time_by_axis_1e18_per_ohm_m_s": {"a": {"300 K": [0.082, 0.82, 7.7, 61], "600 K": [0.075, 0.75, 7.2, 60], "900 K": [0.07, 0.7, 6.8, 60]}, "c": {"300 K": [0.04, 0.4, 3.8, 26], "600 K": [0.036, 0.36, 3.4, 26], "900 K": [0.032, 0.32, 3.1, 26]}}, "undoped_seebeck_coefficient_microvolt_per_K": {"600 K": -136, "900 K": -81}, "undoped_seebeck_coefficient_with_scattering_by_density_of_states_microvolt_per_K": {"600 K": 31, "900 K": -102}, "undoped_seebeck_coefficient_by_axis_microvolt_per_K": {"a": {"600 K": -204, "900 K": -138}, "c": {"600 K": 90, "900 K": 112}}, "undoped_conductivity_over_relaxation_time_1e18_per_ohm_m_s": {"600 K": 8e-05, "900 K": 0.0072}, "undoped_conductivity_over_relaxation_time_by_axis_1e18_per_ohm_m_s": {"a": {"600 K": 9.2e-05, "900 K": 0.0084}, "c": {"600 K": 5.5e-05, "900 K": 0.005}}, "undoped_carriers_of_each_sign_per_cm3": {"600 K": 730000000000000.0, "900 K": 7e+16}, "fermi_level_above_the_conduction_band_bottom_eV": {"300 K": [-0.08, -0.02, 0.07, 0.32], "600 K": [-0.22, -0.1, 0.04, 0.31], "900 K": [-0.38, -0.2, -0.01, 0.29]}, "conductivity_mass_in_electron_masses": {"300 K": [0.41, 0.42, 0.44, 0.57], "600 K": [0.46, 0.46, 0.48, 0.58], "900 K": [0.49, 0.49, 0.51, 0.58]}, "seebeck_mass_in_electron_masses": {"300 K": [0.95, 0.95, 0.99, 1.2], "600 K": [1.0, 1.0, 1.0, 1.2], "900 K": [1.1, 1.1, 1.1, 1.2]}, "highest_power_factor_over_relaxation_time_1e10_W_per_m_K2_s": {"300 K": 9.5, "600 K": 26, "900 K": 50}, "doping_at_that_power_factor_per_cm3": {"300 K": 9e+19, "600 K": 3e+20, "900 K": 1e+21}, "seebeck_coefficient_at_that_power_factor_microvolt_per_K": {"300 K": -129, "600 K": -136, "900 K": -101}, "gap_of_these_bands_eV": 1.16}, "structure": {"cell": {"a": 5.941, "c": 11.883}, "sites": [["Al", "8d", 0.2047, 0.25, 0.125], ["Si", "4a", 0, 0, 0], ["Te", "4b", 0, 0, 0.5]], "relaxed_in": "r²SCAN+rVV10", "starting_structure": "a calculated one from the Alexandria database"}, "ground_state": {"method": "r²SCAN+rVV10", "program": "dft", "energy_above_hull_meV_per_atom": 41, "magnetic_order": "none"}, "notes_on_the_results": {"notes": ["The bands have a gap of 1.16 eV, against a gap of 1.27 eV without spin–orbit coupling.", "Within 0.3 eV of their bottom, the conduction bands have minima at Γ (one valley) and at the zone-boundary point k = (0, 0, 1) (one valley, shared by 2 bands). Here k is in the reciprocal axes of the conventional cell. Valleys with a barrier of under 15 meV between them count as one.", "The undoped values hang on the gap, and the coefficient above all on the assumption that electrons and holes have the same relaxation time. At 600 K the two sets disagree even in its sign, so the bands alone don't settle it. At 600 and 900 K they hold only for a perfect crystal, since a real one's defects can outnumber so few carriers. At 600 K the coefficient can be tens of μV/K off, since the sums count no state over 18 kT from the Fermi level. At 300 K the gap is too wide for the sums to give them.", "The highest power factor is sought among the dopings of 10¹⁷ to 10²¹ per cm³ that give the coefficient the carriers' own sign, and leave the Fermi level within 0.5 eV of the gap. At 900 K it is still rising at one of those limits."]}, "run_times": {"this_property": ["r²SCAN single point, 2 runs (8 atoms): 4 s (75 k-points) and 9 s (200 k-points) on 4 vCPUs.", "r²SCAN single point with band energies, 3 runs (8 atoms, 75 k-points): from 5 s (bands at 6 k-points) to 8 s (bands at 22 k-points) on 4 vCPUs, summing to 20 s.", "r²SCAN+SOC single point with band energies, 3 runs (8 atoms, 75 k-points): from 8 s (bands at 27 k-points) to 25 s (bands at 122 k-points) on 16 vCPUs (AMD EPYC), summing to 57 s.", "r²SCAN+SOC single point with band energies (8 atoms, 75 k-points, bands at 3 k-points): 12 s on 4 vCPUs (AMD EPYC).", "BoltzTraP2, band interpolation and Boltzmann transport (8 atoms, 20 bands, 216 irreducible k-points): 14 s on 4 vCPUs (AMD EPYC).", "BoltzTraP2, band interpolation and search for valleys (8 atoms, 20 bands, 216 irreducible k-points): 10 s on 4 vCPUs (AMD EPYC).", "Together these used 20 vCPU-minutes."]}}